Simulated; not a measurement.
{"material": "amorphous Si₈₀N₂₀ at 2.373 g/cm³", "family": "covalent amorphous films", "design": {"base": "Si", "second": "N", "second_percent": 20, "third": null, "third_percent": 0, "fourth": null, "fourth_percent": 0, "packing": 95}, "nominal_atomic_percent": {"N": 20.0, "Si": 80.0}, "method": "One cell of this glass, which learned potentials quenched from the melt and DFT then relaxed. One cell's values scatter about the glass's. Springs hindered gas molecules from forming while it was hot, and where there is Si they also hinder any O from bonding to C or H. The density is an input. So fast a quench leaves far more dangling bonds than a real film has, and the composition may really crystallise or unmix. VASP then calculated the cells in r²SCAN+rVV10 at one k-point, without spin. A cell counts as relaxed if no force is over 0.15 eV/Å. A learned potential proposes how the ions follow a strain or a field, and directions in which it slides are pinned. That can leave one cell's modulus a fifth too high. The moduli are Voigt's averages, an upper bound. Neighbours are counted within 0.4 Å of the sum of their covalent radii but not across four-membered rings, and their means are over the atoms other than hydrogen. The mean bond length averages each kind of bond's median, and leaves out bonds to hydrogen. The formation energy is from the elements' crystals and molecules, whose runs had their own cutoff and k-meshes, with no correction. The electrons' responses are plain r²SCAN's. ε∞ and the Born charges are from our DFT code, by perturbation theory on a 6×6×6 mesh, and the ions' part of κ from its r²SCAN+rVV10 forces at one k-point, all with the cells as VASP had relaxed them. VASP's spectrum, of independent electrons on a 2×2×2 mesh, serves only to test each cell's gap and ε∞. No index is given.", "check_against_measurements": {"summary": "Against measurements on deposited films, at their measured densities, this method's mean error, and its root-mean-square error in a change, were: Young's modulus 15% high and 31% (9 cases, and 4 with no value); index 31% high and 76% (10 cases, and 7 with no value); dielectric constant κ 4% low and 23% (13 cases, and 1 with no value). Over amorphous materials of all sorts, they were 1% high and 2% for 50 bond lengths, and 1% high and 13% for 53 coordination numbers. The index did no better than predicting no change. No formation energy or thermal conductivity was compared. Those cases had ε∞, the Born charges and the forces from VASP, so κ with our DFT code's hasn't been compared with measurements.", "properties": {"Young's modulus": {"bar": "missed, with an error in a change of 31%, against a bar of 22% and 143% for predicting no change", "least_change_taken_as_resolved": "37%"}, "dielectric constant κ": {"bar": "missed, with an error in a change of 23%, against a bar of 15% and 40% for predicting no change", "least_change_taken_as_resolved": "27%"}, "mean bond length": {"bar": "missed, with an error in a change of 2.7% among films, against a bar of 2% and 22% for predicting no change", "least_change_taken_as_resolved": "4%"}, "mean coordination number": {"bar": "missed, with an error in a change of 13% (15% among films), against a bar of 10% and 69% for predicting no change", "least_change_taken_as_resolved": "17%"}}, "failed": {"refractive index": "an error in a change of 76%, against a bar of 3.5% and 18% for predicting no change"}}, "atoms_in_the_cell": {"N": 20, "Si": 80}, "density_g_per_cm3": 2.373, "youngs_modulus_gpa": 132.849, "mean_coordination": 3.76, "mean_bond_length_angstrom": 2.181, "formation_energy_ev_per_atom": -0.091, "pressure_gpa": -2.594, "static_dielectric_constant": 17.186, "bulk_modulus_gpa": 80.851, "shear_modulus_gpa": 54.174, "electronic_dielectric_constant": 14.854, "hse06_gap_between_levels_at_gamma_ev": 0.891, "failures": [], "structure_from_the_learned_potential": {"cubic_cell_side_angstrom": 12.092, "positions_angstrom": {"N": [[2.685, 5.653, 7.459], [2.542, 1.56, 4.814], [9.274, 2.811, 3.251], [1.225, 9.462, 5.752], [10.225, 0.545, 1.683], [7.071, 3.291, 4.814], [6.96, 2.313, 11.574], [5.027, 6.814, 6.41], [0.029, 2.35, 3.333], [3.009, 11.354, 6.657], [6.723, 3.034, 2.187], [1.002, 10.262, 8.573], [2.437, 10.979, 3.831], [0.288, 2.242, 6.378], [0.24, 0.002, 4.921], [3.163, 8.608, 7.76], [4.855, 0.11, 4.535], [7.455, 0.675, 3.872], [5.981, 0.5, 1.578], [11.729, 9.934, 3.398]], "Si": [[1.535, 7.825, 5.142], [7.623, 2.354, 3.496], [3.797, 9.338, 11.26], [9.449, 7.256, 11.645], [3.694, 2.801, 0.632], [10.509, 0.159, 5.055], [6.418, 3.261, 7.865], [10.181, 8.061, 8.112], [5.557, 5.381, 11.069], [11.8, 4.217, 11.883], [7.075, 10.068, 6.05], [3.087, 3.978, 7.039], [0.864, 10.582, 4.435], [0.457, 10.692, 0.024], [9.184, 4.581, 3.213], [10.416, 8.886, 10.201], [10.504, 1.601, 3.123], [10.814, 7.264, 1.474], [5.886, 7.216, 9.693], [9.265, 11.123, 1.814], [4.14, 6.204, 2.839], [6.017, 11.97, 3.227], [2.83, 0.996, 11.414], [5.667, 9.74, 2.699], [5.675, 6.483, 4.775], [1.991, 7.724, 11.111], [6.5, 6.935, 7.469], [1.155, 5.293, 8.275], [3.562, 4.258, 10.885], [4.459, 0.989, 9.738], [8.007, 1.483, 7.746], [10.001, 2.395, 8.67], [9.685, 5.033, 10.837], [7.855, 11.695, 9.1], [5.965, 2.129, 0.965], [10.039, 10.217, 3.977], [6.95, 11.536, 0.533], [4.341, 11.944, 7.68], [11.23, 5.604, 3.096], [0.817, 1.62, 4.806], [11.19, 1.136, 7.086], [11.293, 6.184, 7.354], [5.6, 3.042, 5.669], [2.425, 7.857, 2.882], [0.634, 9.365, 10.086], [3.407, 3.107, 4.779], [7.429, 4.556, 1.623], [11.42, 6.806, 5.073], [3.207, 12.021, 4.96], [2.084, 9.934, 7.198], [12.05, 11.708, 8.744], [6.694, 0.811, 10.697], [9.291, 8.114, 4.686], [6.862, 8.466, 4.245], [2.925, 4.062, 2.616], [7.542, 3.989, 11.435], [7.617, 4.939, 4.994], [5.862, 6.206, 1.168], [4.347, 3.19, 8.934], [1.506, 5.404, 10.626], [5.58, 0.8, 5.995], [7.109, 7.678, 11.765], [7.812, 0.218, 5.605], [11.349, 9.559, 1.736], [7.789, 5.039, 7.348], [0.959, 7.682, 1.072], [11.281, 2.203, 10.766], [2.715, 10.981, 0.444], [0.491, 3.812, 2.369], [9.817, 4.748, 8.468], [6.016, 10.388, 8.119], [5.872, 9.48, 0.378], [1.158, 2.919, 7.744], [10.891, 0.338, 0.032], [1.111, 1.448, 9.733], [3.29, 10.057, 2.618], [8.363, 8.333, 6.815], [3.305, 7.138, 6.767], [4.402, 8.923, 9.029], [10.009, 11.205, 10.133]]}}, "structure_relaxed_by_dft": {"cubic_cell_side_angstrom": 12.092, "positions_angstrom": {"N": [[2.676, 5.648, 7.498], [2.569, 1.557, 4.817], [9.298, 2.798, 3.266], [1.242, 9.453, 5.765], [10.225, 0.522, 1.69], [7.089, 3.288, 4.796], [6.938, 2.315, 11.559], [5.019, 6.771, 6.417], [0.045, 2.341, 3.344], [3.002, 11.342, 6.668], [6.774, 3.004, 2.156], [1.052, 10.252, 8.618], [2.423, 10.977, 3.834], [0.313, 2.216, 6.396], [0.253, 0.005, 4.916], [3.192, 8.601, 7.771], [4.849, 0.085, 4.533], [7.44, 0.654, 3.873], [5.951, 0.491, 1.568], [11.696, 9.949, 3.417]], "Si": [[1.541, 7.822, 5.142], [7.639, 2.336, 3.492], [3.796, 9.332, 11.257], [9.464, 7.267, 11.585], [3.697, 2.801, 0.628], [10.537, 0.169, 5.084], [6.444, 3.297, 7.826], [10.449, 8.513, 7.755], [5.495, 5.37, 11.089], [11.763, 4.206, 11.891], [7.094, 10.043, 6.048], [3.079, 3.96, 7.073], [0.854, 10.573, 4.454], [0.451, 10.617, 0.018], [9.187, 4.57, 3.198], [10.421, 8.812, 10.04], [10.521, 1.583, 3.148], [10.813, 7.242, 1.436], [5.868, 7.189, 9.724], [9.227, 11.137, 1.883], [4.142, 6.209, 2.826], [5.988, 11.959, 3.219], [2.82, 0.992, 11.413], [5.616, 9.726, 2.7], [5.678, 6.48, 4.77], [2.018, 7.695, 11.085], [6.476, 6.887, 7.515], [1.095, 5.327, 8.264], [3.535, 4.229, 10.851], [4.464, 0.964, 9.747], [8.024, 1.486, 7.721], [10.024, 2.424, 8.645], [9.671, 5.032, 10.819], [7.882, 11.697, 9.087], [5.954, 2.124, 0.962], [10.021, 10.232, 4.051], [6.921, 11.517, 0.532], [4.33, 11.95, 7.681], [11.226, 5.618, 3.111], [0.847, 1.62, 4.821], [11.212, 1.112, 7.102], [11.255, 6.314, 7.39], [5.616, 3.049, 5.651], [2.417, 7.874, 2.869], [0.623, 9.312, 10.092], [3.432, 3.109, 4.799], [7.456, 4.549, 1.602], [11.407, 6.823, 5.092], [3.201, 12.012, 4.971], [2.096, 9.92, 7.216], [12.068, 11.686, 8.75], [6.69, 0.795, 10.688], [9.26, 8.157, 4.836], [6.831, 8.475, 4.242], [2.938, 4.054, 2.622], [7.511, 4.002, 11.406], [7.64, 4.94, 4.994], [5.891, 6.186, 1.166], [4.379, 3.163, 8.908], [1.47, 5.383, 10.616], [5.54, 0.826, 6.0], [7.124, 7.677, 11.773], [7.752, 0.233, 5.632], [11.242, 9.549, 1.776], [7.84, 5.05, 7.358], [0.923, 7.811, 1.025], [11.276, 2.18, 10.768], [2.7, 10.978, 0.421], [0.486, 3.818, 2.395], [9.864, 4.779, 8.458], [6.024, 10.4, 8.105], [5.86, 9.456, 0.392], [1.126, 2.964, 7.76], [10.885, 0.301, 0.029], [1.1, 1.449, 9.728], [3.263, 10.087, 2.601], [8.321, 8.309, 6.966], [3.311, 7.115, 6.792], [4.437, 8.93, 9.038], [10.034, 11.133, 10.113]]}}, "run_times": ["melt and quenches on learned NEPs in LAMMPS, and an anneal on PET-MAD-S 1.6, 6 runs (100 atoms): 2,714 to 4,028 s each on 4 vCPUs (AMD EPYC, Intel Xeon).", "r²SCAN response to a field in our DFT code (100 atoms): 132 s on one H100.", "r²SCAN+rVV10 force constants in our DFT code, along moves proposed by the learned potential PET-MAD-S 1.6 (100 atoms): 188 s on 8 vCPUs (AMD EPYC)."]}